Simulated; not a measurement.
{"series": "HF splitting across Zn–O in amorphous films", "what_changes": "the film", "about": "These values are gathered from the members' own records, and the series may have further members that aren't given here. A pair of members is compared in the methods that have both. The methods disagree on it if two put it in opposite orders, each by more than any stated margin, and it's otherwise too close to tell if one is within that margin. Signs are counted likewise. A percentage is null where the mean size is within the margin. Agreement between methods doesn't show that they're right.", "quantities": [{"quantity": "the lowest energy of reaction, in eV", "methods_and_checks": ["Plane-wave PAW DFT in VASP 6.6.1, at Γ, in periodic amorphous cells with no surface, which a learned potential quenched or annealed and DFT relaxed. The learned potential PET-MAD searched the bonds, and r²SCAN+rVV10 repeated a few. The other methods are single points at its structures. A molecule H–Y splits across a bond M–X, to give M–Y and X–H. It reacts, with no second one to help it, and energies have no zero-point term. A top is a path's highest saddle, and its barrier counts from the lowest minimum found before it, inside the film. A lowest value is among the few bonds that DFT repeated, and a typical one is a mean over about three near the potential's median. Energies over the free gas include the strain of making room in a cell of fixed volume, which a surface would spare, and which can outweigh the bonds' own energies in a dense film or for a large molecule. At a metal, Y usually ends among several cations, of which M is only one and needn't be the nearest, so a film's different bonds can give much the same products. In a silicate X may have no second Si, so that the reaction there cuts no bridge between two Si. These reactions missed our thin check against measurements: the lowest energies of reaction were about 1.1 eV (530%) too low, the measured ones lay between our lowest and typical ones, and one of three orders was wrong. In small molecules all four functionals put such tops about 0.2 eV (15%) under CCSD(T)'s, so their agreement doesn't bound the error. A typical value is also unsure by about 0.2 eV (11 to 27%), from the choice of bonds. In films with a metal, a harder search moved values by up to 0.4 eV (about half their size), and a large molecule's typical ones by far more."], "members": [{"member": "amorphous InGaZnO₄", "note": "With the gas taken from the path's start, the film relaxes to a form 0.18 eV over its first, so energies over the bare film may be too high by as much.", "r²SCAN+rVV10": -1.39, "r²SCAN": -1.18, "rev-vdW-DF2": -1.04, "PBE0-D3(BJ)": -1.17}, {"member": "amorphous ZnSnO₃", "note": "M and X stay bonded. With the gas taken from the path's start, the film relaxes to a form 0.23 eV over its first, so energies over the bare film may be too high by as much.", "r²SCAN+rVV10": -1.72, "r²SCAN": -1.52, "rev-vdW-DF2": -1.21, "PBE0-D3(BJ)": -1.65}, {"member": "amorphous Zn₂SiO₄", "note": "M and X stay bonded.", "r²SCAN+rVV10": -1.76, "r²SCAN": -1.58, "rev-vdW-DF2": -1.45, "PBE0-D3(BJ)": -1.6}], "agreement": {"margin": 0.1, "all methods": {"on_each_member's_sign": {"agree": 3, "disagree": 0}, "on_each_pair's_order": {"agree": 2, "disagree": 0, "too_close_to_tell": 1}}, "r²SCAN against r²SCAN+rVV10": {"on_each_member's_sign": {"agree": 3, "disagree": 0}, "on_each_pair's_order": {"agree": 2, "disagree": 0, "too_close_to_tell": 1}, "mean_difference": 0.197, "mean_absolute_difference_as_percent_of_the_mean_size": 12.1, "mean_absolute_difference_in_changes_between_members_as_percent_of_their_mean_size": 8.1}, "rev-vdW-DF2 against r²SCAN+rVV10": {"on_each_member's_sign": {"agree": 3, "disagree": 0}, "on_each_pair's_order": {"agree": 2, "disagree": 0, "too_close_to_tell": 1}, "mean_difference": 0.39, "mean_absolute_difference_as_percent_of_the_mean_size": 24.0, "mean_absolute_difference_in_changes_between_members_as_percent_of_their_mean_size": 54.1}, "PBE0-D3(BJ) against r²SCAN+rVV10": {"on_each_member's_sign": {"agree": 3, "disagree": 0}, "on_each_pair's_order": {"agree": 2, "disagree": 0, "too_close_to_tell": 1}, "mean_difference": 0.15, "mean_absolute_difference_as_percent_of_the_mean_size": 9.2, "mean_absolute_difference_in_changes_between_members_as_percent_of_their_mean_size": 40.5}}}, {"quantity": "a typical energy of reaction, in eV", "methods_and_checks": ["Plane-wave PAW DFT in VASP 6.6.1, at Γ, in periodic amorphous cells with no surface, which a learned potential quenched or annealed and DFT relaxed. The learned potential PET-MAD searched the bonds, and r²SCAN+rVV10 repeated a few. The other methods are single points at its structures. A molecule H–Y splits across a bond M–X, to give M–Y and X–H. It reacts, with no second one to help it, and energies have no zero-point term. A top is a path's highest saddle, and its barrier counts from the lowest minimum found before it, inside the film. A lowest value is among the few bonds that DFT repeated, and a typical one is a mean over about three near the potential's median. Energies over the free gas include the strain of making room in a cell of fixed volume, which a surface would spare, and which can outweigh the bonds' own energies in a dense film or for a large molecule. At a metal, Y usually ends among several cations, of which M is only one and needn't be the nearest, so a film's different bonds can give much the same products. In a silicate X may have no second Si, so that the reaction there cuts no bridge between two Si. These reactions missed our thin check against measurements: the lowest energies of reaction were about 1.1 eV (530%) too low, the measured ones lay between our lowest and typical ones, and one of three orders was wrong. In small molecules all four functionals put such tops about 0.2 eV (15%) under CCSD(T)'s, so their agreement doesn't bound the error. A typical value is also unsure by about 0.2 eV (11 to 27%), from the choice of bonds. In films with a metal, a harder search moved values by up to 0.4 eV (about half their size), and a large molecule's typical ones by far more."], "members": [{"member": "amorphous InGaZnO₄", "note": "It's over 3 bonds. The potential found a path of this reaction's own at only 13 of 24 random bonds. M and X stay bonded at 1 of them. A doubt at one of them: With the gas taken from the path's start, the film relaxes to a form 0.11 eV over its first, so energies over the bare film may be too high by as much.", "r²SCAN+rVV10": -0.23, "r²SCAN": -0.01, "rev-vdW-DF2": 0.12, "PBE0-D3(BJ)": 0.02}, {"member": "amorphous ZnSnO₃", "note": "It's over 3 bonds. The potential found a path of this reaction's own at only 10 of 16 random bonds. M and X stay bonded at 2 of them. A doubt at one of them: With the gas taken from the path's start, the film relaxes to a form 0.21 eV over its first, so energies over the bare film may be too high by as much.", "r²SCAN+rVV10": -0.15, "r²SCAN": 0.06, "rev-vdW-DF2": 0.28, "PBE0-D3(BJ)": 0.03}, {"member": "amorphous Zn₂SiO₄", "note": "It's over 3 bonds. The potential found a path of this reaction's own at only 15 of 24 random bonds. M and X stay bonded at 1 of them.", "r²SCAN+rVV10": 0.4, "r²SCAN": 0.61, "rev-vdW-DF2": 0.74, "PBE0-D3(BJ)": 0.66}], "agreement": {"margin": 0.1, "all methods": {"on_each_member's_sign": {"agree": 1, "disagree": 2}, "on_each_pair's_order": {"agree": 2, "disagree": 0, "too_close_to_tell": 1}}, "r²SCAN against r²SCAN+rVV10": {"on_each_member's_sign": {"agree": 1, "disagree": 0, "too_close_to_tell": 2}, "on_each_pair's_order": {"agree": 2, "disagree": 0, "too_close_to_tell": 1}, "mean_difference": 0.213, "mean_absolute_difference_as_percent_of_the_mean_size": 82.1, "mean_absolute_difference_in_changes_between_members_as_percent_of_their_mean_size": 1.6}, "rev-vdW-DF2 against r²SCAN+rVV10": {"on_each_member's_sign": {"agree": 1, "disagree": 2}, "on_each_pair's_order": {"agree": 2, "disagree": 0, "too_close_to_tell": 1}, "mean_difference": 0.373, "mean_absolute_difference_as_percent_of_the_mean_size": 143.6, "mean_absolute_difference_in_changes_between_members_as_percent_of_their_mean_size": 14.3}, "PBE0-D3(BJ) against r²SCAN+rVV10": {"on_each_member's_sign": {"agree": 1, "disagree": 0, "too_close_to_tell": 2}, "on_each_pair's_order": {"agree": 2, "disagree": 0, "too_close_to_tell": 1}, "mean_difference": 0.23, "mean_absolute_difference_as_percent_of_the_mean_size": 88.5, "mean_absolute_difference_in_changes_between_members_as_percent_of_their_mean_size": 12.7}}}]}